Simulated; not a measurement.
{"material": "K₀.₅Ag₀.₅NbO₃/BaTiO₃ on K₀.₅Ag₀.₅NbO₃(001)", "family": "junctions of perovskite oxides", "design": {"substrate": "K0.5Ag0.5NbO3", "face": "001", "first": "K0.5Ag0.5NbO3", "second": "BaTiO3"}, "junction": "K₀.₅Ag₀.₅NbO₃/BaTiO₃ on K₀.₅Ag₀.₅NbO₃(001)", "structure": "perovskite", "substrate": "K₀.₅Ag₀.₅NbO₃", "face": "(001)", "method": {"program": "dft", "version": "0.2.0 for most permittivities and relaxations of superlattices", "settings": "PAW at 520 eV. Each layer is relaxed in r²SCAN as a strained bulk crystal. Its band edges are those of a dielectric-dependent hybrid, which is PBE0 with its share of exact exchange set once to the inverse of the layer's electronic permittivity in r²SCAN. r²SCAN adds the shifts from a finer k-mesh and from spin–orbit coupling. The potentials at the atoms of an r²SCAN superlattice line up the two layers, whose middles are held while the interfaces relax, and the barriers are the mean of its two interfaces'."}, "check_against_measurements": {"summary": "The barrier for holes was compared with five measured junctions (Schafranek et al., 2011; Treske et al., 2015; Baniecki et al., 2017; Kim et al., 2019; Hoffmann et al., 2026), which are too few for a verdict. Two of the five are photoemission values that their authors think 0.3 and 0.4 eV too small, and two more junctions were left out since laboratories disagree. Its mean error was 0.58 eV in a value, more than the measured values' mean size of 0.34 eV, and 0.43 eV in a change between two junctions, which beats predicting no change (0.73 eV) only through one of the five. Two barriers calculated as 1.1 eV were measured as 0.16 and 0.30 eV, and one calculated as −0.54 eV as 0.15 eV. HSE06, which hadn't been chosen beforehand, did better on the same five, with 0.37 eV in a value and 0.16 eV in a change. The barrier for electrons did worse than predicting no change, with a mean error of 1.2 eV on six junctions, whose values were derived from valence offsets and gaps, or from tunnelling fits that their authors call underestimates (Kim et al., 2017 and 2019; Cho et al., 2021). Alloys and the gaps are unchecked.", "properties": {"barrier for holes": {"bar": "missed, with too few cases, an error in a change of 0.43 eV, against a bar of 0.35 and 0.73 for predicting no change, and an error in a value of 0.58 eV, against a bar of 0.17", "least_change_taken_as_resolved": "0.75 eV"}}, "failed": {"barrier for electrons": "an error in a change of 0.83 eV, against a bar of 0.13 and 0.27 for predicting no change"}}, "warnings": "An alloy is one small ordered cell, the interfaces are undoped, and the atoms don't vibrate. Whether a layer could be grown, or would relax its strain, separate or take another structure, is untested. Each bulk layer keeps a centre of inversion, so a ferroelectric is calculated unpolarised. The superlattice's free planes can polarise. In five junctions with a titanate, barring their moves in the plane changed the r²SCAN line-up by up to 0.05 eV. Relaxed in the DFT code's r²SCAN, eleven alloys' lattice constants lay from 0.1% below to 0.8% above the interpolated ones, so an alloy's strains can be out by that much. Two B cations in equal amounts are in rock-salt order, whose gap may be far from a random alloy's. The layers share an AO plane at one interface and a BO₂ plane at the other, and the barriers are the mean of the two. Those planes leave no charge even where the cations' valences differ, so any electron gas is left out.", "definitions": "The barrier for electrons is the second layer's conduction edge less the first's, and that for holes is the first's valence edge less the second's. Of the four methods, the last is the result, and the only one that the check against measurements speaks of. The substrate only sets the lattice in the plane. Strain is positive under tension, against a lattice that in an alloy is interpolated linearly between calculated ones.", "barriers_from_the_first_layer_into_the_second_eV": {"r²SCAN": {"electrons": 0.31, "holes": -0.005}, "HSE06": {"electrons": 0.462, "holes": 0.006}, "dielectric-dependent hybrid": {"electrons": 0.417, "holes": 0.036}, "that hybrid with spin–orbit coupling": {"electrons": 0.419, "holes": 0.049}}, "calculated_alignment": "between straddling and staggered, as one barrier is under 0.1 eV", "layers": [{"material": "K₀.₅Ag₀.₅NbO₃", "is_an_ordered_model_of_an_alloy": true, "strains_along_the_cell_vectors_in_the_plane_percent": [0.0, 0.0], "principal_strains_in_the_plane_percent": [0.0, 0.0], "strain_along_the_growth_percent": 0.51, "mean_bonds_A": {"Nb–O": 1.986}, "mean_B_O_B_angles_degrees": {"in the plane": 175.0, "across the plane": 174.5}, "electronic_permittivity_r2scan": 6.21, "share_of_exact_exchange": 0.161, "orbitals_of_the_edges_r2scan": {"valence": {"O 2p": 0.817, "Ag 4d": 0.181}, "conduction": {"Nb 4d": 1.0}}, "gap_eV": {"r²SCAN": 1.863, "HSE06": 2.756, "dielectric-dependent hybrid": 2.758, "that hybrid with spin–orbit coupling": 2.731}, "structure_before_relaxing_A": {"symbols": ["O", "O", "O", "O", "O", "O", "O", "O", "O", "O", "O", "O", "Nb", "Nb", "Nb", "Nb", "K", "Ag", "K", "Ag"], "cell": [[5.603, 0.0, 0.0], [0.0, 5.603, 0.0], [0.0, 0.0, 7.924]], "positions": [[1.260675, 1.540825, -0.198096], [4.062175, 1.260675, 0.198096], [1.540825, 4.342325, -0.198096], [4.342325, 4.062175, 0.198096], [0.280156, 0.0, 1.981], [2.521344, 2.8015, 1.981], [1.260675, 1.540825, 4.160096], [4.062175, 1.260675, 3.763904], [1.540825, 4.342325, 4.160096], [4.342325, 4.062175, 3.763904], [-0.280156, 0.0, 5.943], [3.081656, 2.8015, 5.943], [0.0, 0.0, 0.0], [2.8015, 2.8015, 0.0], [0.0, 0.0, 3.962], [2.8015, 2.8015, 3.962], [2.8015, 0.0, 1.981], [0.0, 2.8015, 1.981], [2.8015, 0.0, 5.943], [0.0, 2.8015, 5.943]]}, "structure_after_relaxing_A": {"symbols": ["O", "O", "O", "O", "O", "O", "O", "O", "O", "O", "O", "O", "Nb", "Nb", "Nb", "Nb", "K", "Ag", "K", "Ag"], "cell": [[5.603, 0.0, 0.0], [0.0, 5.603, 0.0], [0.0, 0.0, 7.964309]], "positions": [[1.358058, 1.443508, 7.86889], [4.159883, 1.35847, 0.001757], [1.443117, 4.24453, 7.962552], [4.244942, 4.159492, 0.095419], [0.054377, 0.077967, 1.991077], [2.720238, 2.749438, 1.991077], [1.358058, 1.443508, 4.077573], [4.159883, 1.35847, 3.980398], [1.443117, 4.24453, 3.983911], [4.244942, 4.159492, 3.886736], [5.548623, -0.077967, 5.973231], [2.882762, 2.853562, 5.973231], [-0.0, -0.0, -0.0], [2.8015, 2.8015, -0.0], [-0.0, -0.0, 3.982154], [2.8015, 2.8015, 3.982154], [2.805236, -0.004388, 1.991077], [0.003071, 2.797601, 1.991077], [2.797764, 0.004388, 5.973231], [-0.003071, 2.805399, 5.973231]]}}, {"material": "BaTiO₃", "is_an_ordered_model_of_an_alloy": false, "strains_along_the_cell_vectors_in_the_plane_percent": [-0.81, -0.81], "principal_strains_in_the_plane_percent": [-0.81, -0.81], "strain_along_the_growth_percent": 0.6, "mean_bonds_A": {"Ti–O": 1.99}, "mean_B_O_B_angles_degrees": {"in the plane": 180.0, "across the plane": 180.0}, "electronic_permittivity_r2scan": 6.03, "share_of_exact_exchange": 0.166, "orbitals_of_the_edges_r2scan": {"valence": {"O 2p": 1.0}, "conduction": {"Ti 3d": 1.0}}, "gap_eV": {"r²SCAN": 2.168, "HSE06": 3.224, "dielectric-dependent hybrid": 3.211, "that hybrid with spin–orbit coupling": 3.199}, "structure_before_relaxing_A": {"symbols": ["O", "O", "O", "O", "O", "O", "O", "O", "O", "O", "O", "O", "Ti", "Ti", "Ti", "Ti", "Ba", "Ba", "Ba", "Ba"], "cell": [[5.603, 0.0, 0.0], [0.0, 5.603, 0.0], [0.0, 0.0, 8.027284]], "positions": [[1.260675, 1.540825, -0.200705], [4.062175, 1.260675, 0.200705], [1.540825, 4.342325, -0.200705], [4.342325, 4.062175, 0.200705], [0.280119, 0.0, 2.006821], [2.521381, 2.8015, 2.006821], [1.260675, 1.540825, 4.214347], [4.062175, 1.260675, 3.812937], [1.540825, 4.342325, 4.214347], [4.342325, 4.062175, 3.812937], [-0.280119, 0.0, 6.020463], [3.081619, 2.8015, 6.020463], [0.0, 0.0, 0.0], [2.8015, 2.8015, 0.0], [0.0, 0.0, 4.013642], [2.8015, 2.8015, 4.013642], [2.8015, 0.0, 2.006821], [0.0, 2.8015, 2.006821], [2.8015, 0.0, 6.020463], [0.0, 2.8015, 6.020463]]}, "structure_after_relaxing_A": {"symbols": ["O", "O", "O", "O", "O", "O", "O", "O", "O", "O", "O", "O", "Ti", "Ti", "Ti", "Ti", "Ba", "Ba", "Ba", "Ba"], "cell": [[5.603, 0.0, 0.0], [0.0, 5.603, 0.0], [0.0, 0.0, 8.035608]], "positions": [[1.400769, 1.400784, 8.035596], [4.202269, 1.400716, 1.2e-05], [1.400731, 4.202284, 8.035596], [4.202231, 4.202216, 1.2e-05], [2e-06, 7e-06, 2.008902], [2.801498, 2.801507, 2.008902], [1.400769, 1.400784, 4.017816], [4.202269, 1.400716, 4.017792], [1.400731, 4.202284, 4.017816], [4.202231, 4.202216, 4.017792], [5.602998, -7e-06, 6.026706], [2.801502, 2.801493, 6.026706], [0.0, 0.0, -0.0], [2.8015, 2.8015, -0.0], [0.0, 0.0, 4.017804], [2.8015, 2.8015, 4.017804], [2.801502, 4.4e-05, 2.008902], [-2e-06, 2.801544, 2.008902], [2.801498, -4.4e-05, 6.026706], [2e-06, 2.801456, 6.026706]]}}], "superlattice": {"thicknesses_A": {"BaTiO₃": 22.1, "K₀.₅Ag₀.₅NbO₃": 25.9}, "atoms_held": [1, 3, 6, 8, 11, 14, 17, 20, 23, 26, 29, 31, 34, 36, 39, 42, 45, 48, 51, 53, 56, 59, 63, 66, 70, 73, 76, 79, 82, 85, 89, 92, 95, 98, 102, 105, 108, 111, 115, 118], "structure_before_relaxing_A": {"symbols": ["O", "O", "O", "O", "O", "O", "O", "O", "O", "O", "O", "O", "O", "O", "O", "O", "O", "O", "O", "O", "O", "O", "O", "O", "O", "O", "O", "O", "O", "O", "O", "O", "O", "Ti", "Ti", "Ti", "Ti", "Ti", "Ti", "Ti", "Ti", "Ti", "Ti", "Ti", "Ba", "Ba", "Ba", "Ba", "Ba", "Ba", "Ba", "Ba", "Ba", "Ba", "Ba", "O", "O", "O", "O", "O", "O", "O", "O", "O", "O", "O", "O", "O", "O", "O", "O", "O", "O", "O", "O", "O", "O", "O", "O", "O", "O", "O", "O", "O", "O", "O", "O", "O", "O", "O", "O", "O", "O", "O", "Nb", "Nb", "Nb", "Nb", "Nb", "Nb", "Nb", "Nb", "Nb", "Nb", "Nb", "Nb", "Nb", "K", "K", "K", "Ag", "Ag", "Ag", "K", "K", "K", "K", "Ag", "Ag", "Ag"], "cell": [[5.603, 0.0, 0.0], [0.0, 5.603, 0.0], [0.0, 0.0, 47.981926]], "positions": [[1.400769, 1.400784, 47.981914], [1.400769, 1.400784, 8.035596], [1.400769, 1.400784, 16.071204], [4.202269, 1.400716, 8.03562], [4.202269, 1.400716, 16.071228], [1.400731, 4.202284, 47.981914], [1.400731, 4.202284, 8.035596], [1.400731, 4.202284, 16.071204], [4.202231, 4.202216, 8.03562], [4.202231, 4.202216, 16.071228], [2e-06, 7e-06, 2.008902], [2e-06, 7e-06, 10.04451], [2e-06, 7e-06, 18.080118], [2.801498, 2.801507, 2.008902], [2.801498, 2.801507, 10.04451], [2.801498, 2.801507, 18.080118], [1.400769, 1.400784, 4.017816], [1.400769, 1.400784, 12.053424], [1.400769, 1.400784, 20.089032], [4.202269, 1.400716, 4.017792], [4.202269, 1.400716, 12.0534], [4.202269, 1.400716, 20.089008], [1.400731, 4.202284, 4.017816], [1.400731, 4.202284, 12.053424], [1.400731, 4.202284, 20.089032], [4.202231, 4.202216, 4.017792], [4.202231, 4.202216, 12.0534], [4.202231, 4.202216, 20.089008], [5.602998, 5.602993, 6.026706], [5.602998, 5.602993, 14.062314], [2.801502, 2.801493, 6.026706], [2.801502, 2.801493, 14.062314], [2.801502, 2.801493, 22.097922], [-0.0, -0.0, -0.0], [-0.0, -0.0, 8.035608], [-0.0, -0.0, 16.071216], [2.8015, 2.8015, 8.035608], [2.8015, 2.8015, 16.071216], [-0.0, -0.0, 4.017804], [-0.0, -0.0, 12.053412], [-0.0, -0.0, 20.08902], [2.8015, 2.8015, 4.017804], [2.8015, 2.8015, 12.053412], [2.8015, 2.8015, 20.08902], [2.801502, 4.4e-05, 2.008902], [2.801502, 4.4e-05, 10.04451], [2.801502, 4.4e-05, 18.080118], [5.602998, 2.801544, 2.008902], [5.602998, 2.801544, 10.04451], [5.602998, 2.801544, 18.080118], [2.801498, 5.602956, 6.026706], [2.801498, 5.602956, 14.062314], [2e-06, 2.801456, 6.026706], [2e-06, 2.801456, 14.062314], [2e-06, 2.801456, 22.097922], [1.358058, 1.443508, 23.99358], [1.358058, 1.443508, 31.957889], [1.358058, 1.443508, 39.922198], [4.159883, 1.35847, 24.090756], [4.159883, 1.35847, 32.055065], [4.159883, 1.35847, 40.019374], [4.159883, 1.35847, 0.001757], [1.443117, 4.24453, 24.087242], [1.443117, 4.24453, 32.051552], [1.443117, 4.24453, 40.01586], [4.244942, 4.159492, 24.184418], [4.244942, 4.159492, 32.148728], [4.244942, 4.159492, 40.113036], [4.244942, 4.159492, 0.095419], [0.054377, 0.077967, 26.080076], [0.054377, 0.077967, 34.044386], [0.054377, 0.077967, 42.008695], [2.720238, 2.749438, 26.080076], [2.720238, 2.749438, 34.044386], [2.720238, 2.749438, 42.008695], [1.358058, 1.443508, 28.166572], [1.358058, 1.443508, 36.130882], [1.358058, 1.443508, 44.09519], [4.159883, 1.35847, 28.069398], [4.159883, 1.35847, 36.033706], [4.159883, 1.35847, 43.998016], [1.443117, 4.24453, 28.07291], [1.443117, 4.24453, 36.037219], [1.443117, 4.24453, 44.001529], [4.244942, 4.159492, 27.975736], [4.244942, 4.159492, 35.940044], [4.244942, 4.159492, 43.904353], [5.548623, 5.525033, 22.097922], [5.548623, 5.525033, 30.06223], [5.548623, 5.525033, 38.02654], [5.548623, 5.525033, 45.990848], [2.882762, 2.853562, 30.06223], [2.882762, 2.853562, 38.02654], [2.882762, 2.853562, 45.990848], [-0.0, -0.0, 24.088999], [-0.0, -0.0, 32.053308], [-0.0, -0.0, 40.017618], [2.8015, 2.8015, 24.088999], [2.8015, 2.8015, 32.053308], [2.8015, 2.8015, 40.017618], [2.8015, 2.8015, 0.0], [-0.0, -0.0, 28.071154], [-0.0, -0.0, 36.035462], [-0.0, -0.0, 43.999772], [2.8015, 2.8015, 28.071154], [2.8015, 2.8015, 36.035462], [2.8015, 2.8015, 43.999772], [2.805236, 5.598612, 26.080076], [2.805236, 5.598612, 34.044386], [2.805236, 5.598612, 42.008695], [0.003071, 2.797601, 26.080076], [0.003071, 2.797601, 34.044386], [0.003071, 2.797601, 42.008695], [2.797764, 0.004388, 22.097922], [2.797764, 0.004388, 30.06223], [2.797764, 0.004388, 38.02654], [2.797764, 0.004388, 45.990848], [5.599929, 2.805399, 30.06223], [5.599929, 2.805399, 38.02654], [5.599929, 2.805399, 45.990848]]}, "structure_after_relaxing_A": {"symbols": ["O", "O", "O", "O", "O", "O", "O", "O", "O", "O", "O", "O", "O", "O", "O", "O", "O", "O", "O", "O", "O", "O", "O", "O", "O", "O", "O", "O", "O", "O", "O", "O", "O", "Ti", "Ti", "Ti", "Ti", "Ti", "Ti", "Ti", "Ti", "Ti", "Ti", "Ti", "Ba", "Ba", "Ba", "Ba", "Ba", "Ba", "Ba", "Ba", "Ba", "Ba", "Ba", "O", "O", "O", "O", "O", "O", "O", "O", "O", "O", "O", "O", "O", "O", "O", "O", "O", "O", "O", "O", "O", "O", "O", "O", "O", "O", "O", "O", "O", "O", "O", "O", "O", "O", "O", "O", "O", "O", "O", "Nb", "Nb", "Nb", "Nb", "Nb", "Nb", "Nb", "Nb", "Nb", "Nb", "Nb", "Nb", "Nb", "K", "K", "K", "Ag", "Ag", "Ag", "K", "K", "K", "K", "Ag", "Ag", "Ag"], "cell": [[5.603, 0.0, 0.0], [0.0, 5.603, 0.0], [0.0, 0.0, 47.981926]], "positions": [[1.38447, 1.358123, 47.995507], [1.400769, 1.400784, 8.035596], [1.448632, 1.412752, 16.067849], [4.202269, 1.400716, 8.03562], [4.24841, 1.390216, 16.068186], [1.387817, 4.175739, 47.995345], [1.400731, 4.202284, 8.035596], [1.448732, 4.192061, 16.068573], [4.202231, 4.202216, 8.03562], [4.248612, 4.214483, 16.069114], [0.002092, 0.009379, 2.046499], [2e-06, 7e-06, 10.04451], [3.1e-05, 0.002244, 18.076896], [2.796695, 2.800286, 1.995212], [2.801498, 2.801507, 10.04451], [2.796916, 2.800962, 18.080032], [1.416653, 1.449728, 4.026583], [1.400769, 1.400784, 12.053424], [1.336174, 1.392633, 20.080722], [4.186478, 1.449208, 4.024339], [4.202269, 1.400716, 12.0534], [4.158171, 1.428738, 20.076846], [1.394171, 4.2422, 4.024619], [1.400731, 4.202284, 12.053424], [1.336112, 4.209229, 20.073831], [4.209757, 4.242319, 4.02225], [4.202231, 4.202216, 12.0534], [4.156502, 4.177346, 20.071179], [5.602648, 5.612885, 6.052552], [5.602998, 5.602993, 14.062314], [2.80187, 2.811518, 6.028111], [2.801502, 2.801493, 14.062314], [2.805308, 2.812978, 22.128943], [0.005334, 0.086373, -0.091482], [0.0, 0.0, 8.035608], [-0.076778, 0.000137, 16.064147], [2.8015, 2.8015, 8.035608], [2.724348, 2.801413, 16.060593], [-0.001085, -0.074857, 3.983575], [0.0, 0.0, 12.053412], [0.098581, 0.002336, 20.061943], [2.799909, 2.729115, 4.053593], [2.8015, 2.8015, 12.053412], [2.899504, 2.805699, 20.055715], [2.801205, 0.002665, 2.025102], [2.801502, 4.4e-05, 10.04451], [2.80886, 0.001606, 18.098113], [5.604066, 2.801269, 2.019275], [5.602998, 2.801544, 10.04451], [5.607201, 2.802404, 18.069601], [2.801029, 5.591615, 6.0376], [2.801498, 5.602956, 14.062314], [-0.00069, 2.791992, 6.036844], [2e-06, 2.801456, 14.062314], [0.003159, 2.808473, 22.017861], [1.411983, 1.39121, 24.063055], [1.358058, 1.443508, 31.957889], [1.363156, 1.437032, 39.943033], [4.212753, 1.386971, 24.09629], [4.159883, 1.35847, 32.055065], [4.139894, 1.308887, 40.014888], [4.206623, 1.359835, 0.027557], [1.423544, 4.201448, 24.091731], [1.443117, 4.24453, 32.051552], [1.488064, 4.255204, 40.010662], [4.264847, 4.143097, 24.14976], [4.244942, 4.159492, 32.148728], [4.306608, 4.089857, 40.097069], [4.204315, 4.180757, 0.025921], [0.034508, 0.056647, 26.098414], [0.054377, 0.077967, 34.044386], [0.033027, 0.051043, 42.006869], [2.740985, 2.768798, 26.098409], [2.720238, 2.749438, 34.044386], [2.758536, 2.768168, 42.000215], [1.290056, 1.51069, 28.164418], [1.358058, 1.443508, 36.130882], [1.329754, 1.476784, 44.033562], [4.105802, 1.324932, 28.080286], [4.159883, 1.35847, 36.033706], [4.154679, 1.376802, 43.98956], [1.472979, 4.295573, 28.082968], [1.443117, 4.24453, 36.037219], [1.45452, 4.272456, 44.002645], [4.256915, 4.14671, 28.012298], [4.244942, 4.159492, 35.940044], [4.226399, 4.182708, 43.958068], [5.578724, 5.589932, 22.125957], [5.552796, 5.540094, 30.071474], [5.548623, 5.525033, 38.02654], [5.586869, 5.594121, 45.992125], [2.865719, 2.849593, 30.071551], [2.882762, 2.853562, 38.02654], [2.822877, 2.804364, 45.975937], [-0.037387, 0.028505, 24.093335], [0.0, 0.0, 32.053308], [-0.066458, 0.05133, 40.028797], [2.760041, 2.825699, 24.090956], [2.8015, 2.8015, 32.053308], [2.740246, 2.858812, 39.992889], [2.809394, 2.865937, -0.069692], [0.074052, -0.059658, 28.078378], [0.0, 0.0, 36.035462], [0.00452, -0.121496, 44.019676], [2.875658, 2.739228, 28.07661], [2.8015, 2.8015, 36.035462], [2.792362, 2.685939, 43.955098], [2.815588, 5.587282, 26.08024], [2.805236, 5.598612, 34.044386], [2.790136, 5.581774, 42.00387], [0.019245, 2.78214, 26.147937], [0.003071, 2.797601, 34.044386], [-0.031499, 2.761547, 42.001369], [2.804171, 0.008714, 22.017579], [2.814764, -0.011132, 30.076701], [2.797764, 0.004388, 38.02654], [2.802219, -0.006546, 45.996423], [5.624592, 2.784327, 30.081332], [5.599929, 2.805399, 38.02654], [5.607693, 2.779759, 46.037724]]}}, "run_times": ["r²SCAN relaxation of a strained layer in the DFT code, 4 runs (20 atoms): 39 to 46 s each on 16 vCPUs (AMD EPYC, Intel Xeon).", "r²SCAN bands and permittivity of a strained layer in the DFT code, 2 runs (20 atoms): 78 to 101 s each on 16 vCPUs (Intel Xeon).", "r²SCAN, HSE06, dielectric-dependent hybrid and spin–orbit levels of a strained layer in the DFT code, 2 runs (20 atoms): 186 to 316 s each on 16 vCPUs (AMD EPYC, Intel Xeon).", "r²SCAN relaxation of the superlattice (120 atoms): 468 s on 16 vCPUs (AMD EPYC)."]}